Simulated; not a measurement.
{"formula": "Y2Pt3Si5", "space_group": "Ibam", "property": "Bader charges", "method": {"name": "r²SCAN, with Bader's analysis of the density", "program": "our DFT code", "known_error": "In our tests on over 100 crystals, our DFT code's and VASP's mean charges of an element differed by 0.01 e in the median, and by about 0.3 e at most, in perchlorates, where our DFT code's match a calculation with all the electrons."}, "notes": ["Sites are numbered by element in the order of the structure's list, and are given only where an element's atoms differ by 0.05 e or more.", "A Bader charge is not an oxidation state: in a salt it's usually smaller, and in an alloy it also counts how the atoms share the space.", "Our own script averages the atoms' charges, and gives any maximum of the density on a bond between two like atoms of a non-metal or metalloid to those atoms.", "Electrons between the atoms, as in an electride, count as an atom's unless the density has a maximum there.", "The values leave out spin–orbit coupling."], "values": {"mean_charges_e": {"Y": 1.76, "Pt": -1.97, "Si": 0.48}, "charges_of_unlike_sites_e": {"Pt1": -1.45, "Pt2": -2.23, "Si1": 0.85, "Si2": 0.49, "Si3": 0.27}, "mean_basin_volumes_Å3": {"Y": 14.8, "Pt": 24.1, "Si": 13.6}}, "structure": {"cell": {"a": 9.968, "b": 11.325, "c": 6.015}, "sites": [["Y", "8j", 0.2301, 0.371, 0], ["Pt", "4a", 0, 0, 0.25], ["Pt", "8j", 0.114, 0.6368, 0], ["Si", "4b", 0.5, 0, 0.25], ["Si", "8g", 0, 0.2291, 0.25], ["Si", "8j", 0.15, 0.1133, 0]], "relaxed_in": "r²SCAN", "starting_structure": "a calculated one from the Alexandria database"}, "ground_state": {"method": "r²SCAN", "program": "our DFT code", "energy_above_hull_meV_per_atom": 0, "magnetic_order": "none"}, "run_times": {"this_property": ["Our DFT code, r²SCAN single point with Bader charges (20 atoms, 288 k-points): 24 s on 16 vCPUs (AMD EPYC)."]}}